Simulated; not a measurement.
{"formula": "CaCoAuP", "space_group": "P4/nmm", "property": "altermagnetism and spin splitting", "method": {"name": "r²SCAN", "program": "dft", "known_error": "Its classing of a given order agreed with a second analysis for all 137 antiferromagnets in our tests, so it is as sure as the calculated order and structure."}, "notes": ["The values leave out spin–orbit coupling.", "The remaining notes are on the crystal's structure and ground state.", "r²SCAN puts the magnetic metals Cr, Fe and Co too low in energy beside many of their compounds, so one that has been made can seem unstable, most of all where that element is among its competing phases.", "r²SCAN can give a metal moments that are too large, or that the real one lacks, and can choose the wrong order."], "caution": "The crystal's structure or ground state is in some doubt; see the notes after the results.", "structure": {"origin_choice": 2, "cell": {"a": 3.813, "c": 9.95}, "sites": [["Ca", "2c", 0.25, 0.25, 0.2503], ["Co", "2a", 0.75, 0.25, 0], ["Au", "2b", 0.75, 0.25, 0.5], ["P", "2c", 0.25, 0.25, 0.8867]], "relaxed_in": "r²SCAN", "starting_structure": "a calculated one from the Alexandria database"}, "values": {"is_altermagnet": false, "largest_spin_moment_within_a_sphere_μB": 0.66}, "ground_state": {"method": "r²SCAN", "program": "dft", "energy_above_hull_meV_per_atom": 48, "magnetic_order": "antiferromagnetic", "kind_of_order_is_decided_in_this_method": false}, "notes_on_the_results": {"notes": ["In the calculated order, spins are parallel out to 9.72 Å, and opposed in all of the Co–Co pairs at 9.95 Å and in all at 10.31 Å. The real crystal's pattern can be another.", "It isn't an altermagnet, since a translation takes one spin's atoms to the other's, which makes the two spins' bands the same at every k-point. None of the orders that were searched is one.", "The remaining notes are on the crystal's structure and ground state.", "The magnetic order is undecided, since the lowest states are too close to rank with confidence."]}}